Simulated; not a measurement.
{"formula": "Ti2FePtSb2", "space_group": "I-42d", "property": "second-order optical susceptibility", "method": {"name": "r²SCAN perturbation theory to third order, for the electrons at low frequency with the ions held", "program": "The DFT code, with our own scripts for the figures over directions", "known_error": "In our tests on CdTe, ZnGeP₂, GaAs and ZnO, whose gaps in r²SCAN are under 1.5 eV, the largest entries were 1.2, 1.2, 1.35 and 3.2 times those measured with infrared light (ZnO's by Zu et al., arXiv:2304.14532), and a smaller entry was far rougher."}, "notes": ["The response has local fields but no excitons, and keeps r²SCAN's own gap, which is about 1.0 eV on its k-mesh, though a mesh can miss the band edges.", "d is half of χ⁽²⁾, in Voigt's notation with x, y and z along a, b and c. Symmetry, and Kleinman's at low frequency, gives the entries that aren't listed, and all change sign in the inverted crystal.", "A powder's d is Kurtz and Perry's root mean square over orientations, which ignores phase matching. The largest d is a size, without its sign.", "A direction in square brackets is a lattice vector's.", "The values leave out spin–orbit coupling."], "caution": "The crystal's structure or ground state is in some doubt; see the notes after the results.", "structure": {"cell": {"a": 6.056, "c": 11.966}, "sites": [["Ti", "8d", 0.2374, 0.25, 0.125], ["Fe", "4a", 0, 0, 0], ["Pt", "4b", 0, 0, 0.5], ["Sb", "8d", 0.769, 0.25, 0.125]], "relaxed_in": "r²SCAN", "starting_structure": "a calculated one from the Open Quantum Materials Database"}, "values": {"powder_d_pm_per_V": 12.8, "largest_d_with_pump_and_harmonic_polarised_alike_pm_per_V": 17.5, "light_polarised_for_that_d": "along [221]", "d_pm_per_V": {"d14": -15.2}, "refractive_indices_for_light_polarised": {"across c": 4.408, "along c": 4.351}, "miller_ratio_pm_per_V": 0.002}, "ground_state": {"method": "r²SCAN", "program": "dft", "energy_above_hull_meV_per_atom": 0, "magnetic_order": "none"}, "notes_on_the_results": {"notes": ["Miller's ratio is the powder's d over the cube of the mean linear susceptibility. The run bounds its own numerical error at 0.12 pm/V in an entry of d.", "The remaining notes are on the crystal's structure and ground state.", "Without spin–orbit coupling, a narrow gap in r²SCAN of a compound of Sb, Te, Hg or Tl can be too wide as well as too narrow."]}, "run_times": {"this_property": ["r²SCAN DFPT Raman tensors and χ⁽²⁾ with their ground state (12 atoms, 4×4×4 k-mesh, 6×6×6 k-mesh for the density and further k-points of its own for the field's response): 85 s on 16 vCPUs (AMD EPYC)."]}}